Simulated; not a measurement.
{"formula": "Fr2VBr6", "space_group": "I4/mmm", "property": "refractive index and optical absorption", "method": {"name": "r²SCAN+U+rVV10 by independent particles, moved to HSE06's gap, without excitons, local fields, phonons or spin–orbit coupling", "program": "dft", "known_error": "We have no test on magnets, and in our tests on 54 other crystals with direct gaps over 1.2 eV, it missed the refractive index measured below the gap by 3% on average."}, "notes": ["Spin–orbit coupling, which is left out, narrows the band gap by an estimated 0.08 eV, and may move the onsets by as much.", "HSE06 can hold up moments and open a false gap in a compound that is really a metal, as many with one d electron or a mixed valence are.", "The onsets share the error of HSE06's gap. In our tests on 44 magnetic insulators of 3d metals, HSE06 missed the measured gap, mostly an edge of absorption, by 0.7 eV on average, and was usually too wide.", "Coordinates of k are in the reciprocal axes of the conventional cell.", "The remaining notes are on the crystal's structure and ground state.", "Nearly all the compounds of Fr from which the hull is built are copies of like elements' compounds, so a missing competing phase is likelier than usual.", "In our tests on five chlorides and bromides, the gap in r²SCAN with a U was up to 1.5 eV too narrow.", "r²SCAN+U+rVV10 can choose the wrong magnetic order, or give one to a crystal that really has none.", "A U can give moments to a compound with one d electron that really has none, as it does the metal SrVO₃, and VO₂, whose ions really pair.", "With a U, an order of the d orbitals can distort a crystal far more than it really does."], "caution": "Some of these results are doubtful; see the notes after them.", "structure": {"cell": {"a": 7.529, "c": 10.839}, "sites": [["Fr", "4d", 0, 0.5, 0.25], ["V", "2a", 0, 0, 0], ["Br", "4e", 0, 0, 0.2317], ["Br", "8h", 0.2335, 0.2335, 0]], "relaxed_in": "r²SCAN+U+rVV10 (U = 1 eV on V)", "starting_structure": "a guess, made by putting other elements into another crystal's structure, with its cell estimated from like compounds, by learned potentials and a fit to DFT's volumes"}, "values": {"refractive_index_at_long_wavelengths": 2.08, "electronic_permittivity": 4.34, "refractive_index_at_589_nm": 2.86, "refractive_index_at_589_nm_by_polarisation": {"across c": 2.91, "along c": 2.78}, "birefringence_at_long_wavelengths": 0.065, "birefringence_at_589_nm": 0.186, "abbe_number": null, "onset_of_direct_absorption_at_1_per_μm_eV": 1.97, "onset_above_band_gap_eV": 0.29, "onset_of_direct_absorption_at_10_per_μm_eV": 2.11, "direct_absorption_at_589_nm_per_μm": 9.0, "efficiency_of_an_ideal_solar_cell_0.5_μm_thick_by_direct_absorption_percent": 21.1}, "ground_state": {"method": "r²SCAN+U+rVV10", "program": "dft", "energy_above_hull_meV_per_atom": 5, "magnetic_order": "ferromagnetic", "kind_of_order_is_decided_in_this_method": false}, "notes_on_the_results": {"notes": ["Every transition is moved up by 0.87 eV, which makes the least direct gap 1.70 eV, as in HSE06. The band gap in HSE06 is 1.68 eV, and without a phonon or the flip of a spin nothing is absorbed between the two.", "The transition across r²SCAN+U+rVV10's least direct gap, at the zone-boundary point k = (0, 0, 1), is forbidden or nearly so: its Kane energy 2|p|²/m is under 0.01 eV. No transition at that point up to 3.0 eV higher has a mean Kane energy of 1 eV.", "Some polarisation reaches 1 per μm at 1.88 eV, and at 2.01 eV all of them do, a spread of 0.14 eV. By axis, it is first reached at 1.92 eV across c and 2.01 eV along c.", "Up to 9 eV, the mean ε₂, smoothed by 0.1 eV, has 6 peaks, of which the lowest in energy and the most prominent are 3.0 at 2.2 eV, 2.3 at 3.1 eV, 2.9 at 4.4 eV and 2.9 at 6.3 eV.", "Light of 589 nm lies above the direct gap, so the index there is the real part of a complex one, which we haven't tested and which can change fast with the wavelength. The mean index doesn't rise from 656 nm to 486, where it is 2.41 and 2.14, so it has no Abbe number.", "Sunlight (AM1.5G) offers 23.0 mA/cm² above the band gap of 1.68 eV, of which a film 500 nm thick on a mirror, with no reflection at its front, absorbs 16.7. With only the radiative loss of a perfect absorber with that gap, a film's efficiency would be 21.1%. That is as uncertain as the absorption near the edge.", "The shift exceeds the gap that it corrects, so the strength of the absorption near the edge is uncertain. Where that absorption is strong, the index is uncertain too, even at long wavelengths. In a magnet one shift for all transitions is crude, and those within an ion's own shell, which colour many such crystals, are missing.", "The order of its spins splits polarisations that the given structure makes alike, so the spread of the onsets is unsure, and the birefringence may owe something to that order.", "The remaining notes are on the crystal's structure and ground state.", "The crystal's relaxation began in space group Fm-3m with 9 atoms in the primitive cell, and didn't keep that symmetry.", "The magnetic order is undecided, since the lowest states are too close to rank with confidence. The spins lie 7.5 Å or more apart and hardly couple, so they would be paramagnetic at all but the lowest temperatures.", "The gap depends on the order: in r²SCAN+U+rVV10 and on the same k-points, another state, with opposed spins and no net moment, has a gap that is 0.15 eV wider."]}, "run_times": {"this_property": ["HSE06 single point with band energies (9 atoms, 3×3×3 k-mesh, bands at 5 k-points, spin-polarised): 30 s on 16 vCPUs (Intel Xeon).", "r²SCAN+U+rVV10 single point with independent-particle optics, 2 runs (9 atoms, 128 k-points, spin-polarised): 27 s (1 k-point for the optics, 21 empty bands) and 4.5 min (58 empty bands, k·p interpolation between the k-points) on 16 vCPUs (AMD EPYC).", "Together these used 88 vCPU-minutes."]}}